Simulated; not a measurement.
{"formula": "V2SiO5", "space_group": "Fddd", "property": "surface energy and band edges", "of": {"face": "(0 1 1)", "termination": "half a plane of V, with O at 0.35 Å beneath it as cut"}, "method": {"name": "r²SCAN+U (U = 1 eV on V) on a slab, with HSE06 for the band edges that are marked so", "program": "dft", "known_error": "Magnets with a gap are untested, and on ten faces of other crystals ionisation energies were on average 0.8 eV too low in r²SCAN and 0.4 eV off in HSE06, and up to 1.7 and 1.1 too low. No slab in those tests had a U."}, "notes": ["The slab was started in the crystal's magnetic order, and no other was tried at the face.", "The band edges are the crystal's own, and leave out the face's states in the gap.", "The moments are sizes, for each element's outermost atoms, however deep those lie. Each is within a sphere whose radius is about 0.4 of its atom's shortest bond, so a change in that bond at the face changes the value by that alone.", "The cut leaves half of one plane on each side, and a face that ends in a whole plane can have very different values.", "The cut breaks 18.2 V–O (1.97 to 2.06 Å) bonds per nm², for the two new faces together.", "The slab is bare and stoichiometric. A learned potential (PET-OMat) chose its cut and starting positions, from which r²SCAN+U relaxed it, with its middle held. A reconstruction may have been missed.", "The remaining notes are on the crystal's structure and ground state.", "In our tests on oxides, the gap in r²SCAN with a U missed measured ones by 0.5 eV on average, and was about as often too wide as too narrow.", "r²SCAN+U can choose the wrong magnetic order, or give one to a crystal that really has none.", "With a U, an order of the d orbitals can distort a crystal far more than it really does."], "caution": "Some of these results are doubtful; see the notes after them.", "values": {"surface_energy_J_per_m2": 1.58, "ionisation_energy_eV": 5.62, "electron_affinity_eV": 4.2, "ionisation_energy_hse06_eV": 6.4, "electron_affinity_hse06_eV": 3.4, "gap_at_face_eV": 1.3, "empty_surface_states_below_conduction_bottom_eV": 0.12, "tensile_surface_stress_averaged_over_directions_N_per_m": -0.6, "outer_atoms_move_out_from_slab_middle_A": {"V": -0.62}, "moment_within_spheres_of_topmost_atoms_μB": {"V": 1.32}, "their_moment_within_spheres_in_the_crystal_μB": {"V": 1.48}}, "structure": {"origin_choice": 2, "cell": {"a": 7.503, "b": 7.689, "c": 12.447}, "sites": [["V", "16c", 0, 0, 0], ["Si", "8b", 0.125, 0.125, 0.625], ["O", "8a", 0.125, 0.125, 0.125], ["O", "32h", 0.003, 0.0004, 0.3042]], "relaxed_in": "r²SCAN+U (U = 1 eV on V)", "starting_structure": "a calculated one from the Alexandria database", "slab": {"atoms": 96, "thickness_A": 19.6, "surface_cell": {"a": 7.32, "b": 7.5, "gamma": 90.0}}}, "ground_state": {"method": "r²SCAN+U", "program": "dft", "energy_above_hull_meV_per_atom": 0, "magnetic_order": "antiferromagnetic"}, "notes_on_the_results": {"notes": ["Relaxing moves O atoms by up to 1.2 Å, so the values are of a face that has rearranged, and may no longer end as it was cut.", "In HSE06 the crystal and the slab may have their open shells in different states, so its band edges are less sure.", "In the slab's middle, the orbitals that have a U started from the crystal's own filling. Near its faces they went on from a thinner slab's, which had started from that too. The free atoms were slightly shaken. Some or all of the outer V ions ended in another filling than the crystal's. The outer ions' other fillings weren't searched, and one may lie lower.", "The remaining notes are on the crystal's structure and ground state.", "The crystal's relaxation began in space group I4_1/amd with 16 atoms in the primitive cell, and didn't keep that symmetry."]}, "run_times": {"this_property": ["The learned potential PET-OMat, first guess at the structure, which DFT may not use (16 atoms): 9 s on 4 vCPUs (AMD EPYC).", "The learned potential PET-OMat, screening and relaxations of candidate slabs, 3 runs (at most 96 atoms): from 78 s (1 face) to 6.9 min (12 faces) on 16 vCPUs (Intel Xeon), summing to 9.7 min.", "r²SCAN+U relaxation in a fixed cell, 7 runs (spin-polarised): from 24 s (16 atoms, 72 k-points, 5 steps) to 5.5 min (96 atoms, 9 k-points, cell with vacuum, 7 steps) on 16 vCPUs (AMD EPYC), summing to 16 min.", "r²SCAN+U single point, 2 runs (16 atoms, spin-polarised): 13 s (4×4×4 k-mesh) and 17 s (72 k-points) on 4 vCPUs (AMD EPYC).", "r²SCAN+U single point, 7 runs (spin-polarised): from 8 s (16 atoms, 6×6×6 k-mesh) to 1.9 min (96 atoms, 9 k-points, cell with vacuum) on 16 vCPUs (AMD EPYC), summing to 7.0 min.", "r²SCAN+U single point with band energies, 2 runs (spin-polarised, cell with vacuum): 2.4 min (48 atoms, 36 k-points, bands at 38 k-points) and 3.9 min (96 atoms, 9 k-points, bands at 20 k-points) on 16 vCPUs (AMD EPYC).", "r²SCAN+U single point with band energies (16 atoms, 45 k-points, bands at 1 k-point, spin-polarised): 9 s on 4 vCPUs (AMD EPYC).", "HSE06 single point with band energies (16 atoms, 45 k-points, bands at 1 k-point, spin-polarised): 38 s on 16 vCPUs (AMD EPYC).", "HSE06 single point, 2 runs (spin-polarised, cell with vacuum): 23 min (32 atoms, 9 k-points) and 98 min (64 atoms, 4 k-points) on 16 vCPUs.", "r²SCAN+U single point, with its SCF unconverged, 2 runs (96 atoms, 8 k-points, spin-polarised, cell with vacuum): 33 to 45 min each on 16 vCPUs.", "r²SCAN+U single point, unfinished, 2 runs (96 atoms, 8 k-points, spin-polarised, cell with vacuum): 5.0 h each on 32 vCPUs (AMD EPYC).", "Together these used 384 vCPU-hours.", "These runs were for 4 cuts of its faces together."]}}